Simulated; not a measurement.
{"formula": "Pa(SeO3)2F", "space_group": "C2/c", "property": "Bader charges", "method": {"name": "r²SCAN, with Bader's analysis of the density", "program": "our DFT code", "known_error": "In our tests on over 100 crystals, our DFT code's and VASP's mean charges of an element differed by 0.01 e in the median, and by about 0.3 e at most, in perchlorates, where our DFT code's match a calculation with all the electrons."}, "notes": ["A Bader charge is not an oxidation state: in a salt it's usually smaller, and in an alloy it also counts how the atoms share the space.", "Our own script averages the atoms' charges, and gives any maximum of the density on a bond between two like atoms of a non-metal or metalloid to those atoms.", "The values leave out spin–orbit coupling.", "The remaining notes are on the crystal's structure and ground state.", "Few compounds of Pa have been made, so a missing competing phase is likelier than usual.", "Where empty 5f levels set the gap, that in r²SCAN can be far narrower than a hybrid functional's, and we haven't tested it against measurement.", "With spin–orbit coupling a gap in r²SCAN is usually too narrow, so it needn't be nearer the real one than the gap without."], "values": {"mean_charges_e": {"Pa": 3.17, "Se": 2.19, "O": -1.14, "F": -0.7}, "mean_basin_volumes_Å3": {"Pa": 15.3, "Se": 16.1, "O": 16.3, "F": 15.6}}, "structure": {"cell": {"a": 11.95, "b": 7.071, "c": 8.765, "beta": 117.87}, "sites": [["Pa", "4e", 0, 0.2356, 0.25], ["Se", "8f", 0.1823, 0.3043, 0.7398], ["O", "8f", 0.0923, 0.2429, 0.5251], ["O", "8f", 0.1142, 0.4851, 0.2406], ["O", "8f", 0.1861, 0.1171, 0.2649], ["F", "4e", 0, 0.9342, 0.25]], "relaxed_in": "r²SCAN", "starting_structure": "a calculated one from the Alexandria database"}, "ground_state": {"method": "r²SCAN", "program": "our DFT code", "energy_above_hull_meV_per_atom": 0, "magnetic_order": "none"}, "run_times": {"this_property": ["Our DFT code, r²SCAN single point with Bader charges (20 atoms, 144 k-points): 11 s on 16 vCPUs (AMD EPYC)."]}}